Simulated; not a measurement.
{"formula": "MgZn3Se4", "space_group": "I-42m", "property": "refractive index and optical absorption", "method": {"name": "r²SCAN by independent particles, moved to HSE06's gap, without excitons, local fields, phonons or spin–orbit coupling", "program": "dft", "known_error": "In our tests on 54 crystals with direct gaps over 1.2 eV, it missed the refractive index measured below the gap by 3% on average, while Abbe numbers were about a quarter too high, and absorption near the edge was often only half the measured."}, "notes": ["The onsets share the error of HSE06's gap. In our tests on 150 semiconductors to which it gave 1 to 4 eV, HSE06 missed the measured gap by 0.3 eV on average, and was up to about 1 eV too narrow in ionic ones.", "The remaining notes are on the crystal's structure and ground state.", "The gap in r²SCAN is typically 20 to 30% too narrow, by our tests."], "caution": "Some of these results are doubtful; see the notes after them.", "structure": {"cell": {"a": 5.739, "c": 11.465}, "sites": [["Mg", "2a", 0, 0, 0], ["Zn", "2b", 0, 0, 0.5], ["Zn", "4d", 0, 0.5, 0.25], ["Se", "8i", 0.2422, 0.2422, 0.3718]], "relaxed_in": "r²SCAN", "starting_structure": "a calculated one from the Alexandria database"}, "values": {"refractive_index_at_long_wavelengths": 2.36, "electronic_permittivity": 5.57, "refractive_index_at_589_nm": 2.5, "birefringence_at_long_wavelengths": 0.0, "birefringence_at_589_nm": 0.0, "abbe_number": null, "onset_of_direct_absorption_at_1_per_μm_eV": 2.71, "onset_above_band_gap_eV": 0.02, "onset_of_direct_absorption_at_10_per_μm_eV": 3.89, "direct_absorption_at_589_nm_per_μm": 0, "efficiency_of_an_ideal_solar_cell_0.5_μm_thick_by_direct_absorption_percent": 8.4}, "ground_state": {"method": "r²SCAN", "program": "dft", "energy_above_hull_meV_per_atom": 11, "magnetic_order": "none"}, "notes_on_the_results": {"notes": ["Every transition is moved up by 0.50 eV, which makes the least direct gap 2.68 eV, as in HSE06. That is also its band gap.", "The transition across r²SCAN's least direct gap, at Γ, is allowed: its Kane energy 2|p|²/m is 12 eV, as a mean over polarisations. That is summed over the 3 transitions within about 0.03 eV of the lowest.", "Up to 10 eV, the mean ε₂, smoothed, has peaks of 14 at 6.3 eV and 8.6 at 8.2 eV.", "The index rises by 0.1404 from 656 to 486 nm, for an Abbe number of 10.7, which doesn't count, since the crystal absorbs at or near those wavelengths.", "Sunlight (AM1.5G) offers 4.2 mA/cm² above the band gap of 2.68 eV, of which a film 500 nm thick on a mirror, with no reflection at its front, absorbs 3.9. With only the radiative loss of a perfect absorber with that gap, a film's efficiency would be 8.4%.", "Spin–orbit coupling, which is left out, narrows the least direct gap by 0.14 eV, and may move the onsets by as much."]}, "run_times": {"this_property": ["HSE06 single point with band energies (8 atoms, 75 k-points, bands at 1 k-point): 76 s on 16 vCPUs (Intel Xeon).", "r²SCAN single point with independent-particle optics, 2 runs (8 atoms, 5×5×5 k-mesh): 9 s (1 k-point for the optics, 15 empty bands) and 63 s (36 empty bands) on 4 vCPUs (AMD EPYC).", "Together these used 25 vCPU-minutes."]}}